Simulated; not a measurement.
{"formula": "Sc5Ge3", "space_group": "P6_3/mcm", "property": "optical response and colour of a metal", "method": {"name": "r²SCAN", "program": "dft", "known_error": "In our tests on 21 metals, its reflectance near 633 nm missed the measured one by 4 percentage points in the median, but by 19 to 28 in copper, TiN and AuAl₂, and in an earlier test by 38 in VN."}, "notes": ["The spectrum is that of independent particles, without local fields or spin–orbit coupling. The free electrons' damping isn't calculated, but taken as 0.1 eV. The transitions between bands are smeared by 0.1 eV, and their lifetimes, which would smooth peaks and dips, are left out.", "A reflectance is a flat surface's at normal incidence, and the colour is that of its mirror reflection in daylight. They and ε are means over polarisations. The film is free-standing and has that mean ε, and the sunlight is AM1.5G. The sphere is far smaller than the wavelength, and a value for a range is a mean over photon energy.", "The lowest plasmon is taken as the first energy at which ε₁ rises through zero with an ε₂ under 2, or under 5 if that zero is sharp. The strongest peak of energy loss can lie far higher. Over 8 eV ε₁ often grazes zero, so the plasmon can be many eV wide, and another zero could have counted. Its energy hasn't been tested against measurement."], "values": {"unscreened_plasma_energy_of_free_electrons_eV": 1.73, "polarisation_of_plasmon_and_onset": "none, as they are those of the mean ε", "lowest_plasmon_eV": 15.69, "interband_onset_eV": null, "reflectance_percent": {"450 nm": 46, "550 nm": 52, "633 nm": 51, "650 nm": 51}, "permittivity_at_633_nm": {"ε1": 5.1, "ε2": 20}, "interband_ε2": {"0.5 eV": 23, "0.75 eV": 20, "1 eV": 19, "1.25 eV": 18, "1.5 eV": 22, "2 eV": 20, "3 eV": 13, "5 eV": 10}, "colour_CIELAB": {"L*": 76, "a*": -1, "b*": 4, "C*": 4}, "sunlight_absorbed_by_an_opaque_piece_percent": 51, "daylight_through_a_10_nm_film_percent": 24, "width_of_hyperbolic_range_eV": 0.0, "absorption_of_a_small_sphere_in_water_um2_per_um3": {"400 to 700 nm": 15, "700 to 1350 nm": 4.2}, "mean_interband_ε2_from_800_to_2500_nm": 20}, "structure": {"cell": {"a": 7.936, "c": 5.902}, "sites": [["Sc", "4d", "1/3", "2/3", 0], ["Sc", "6g", 0.2412, 0, 0.25], ["Ge", "6g", 0.6072, 0, 0.25]], "relaxed_in": "r²SCAN", "starting_structure": "a calculated one from the Materials Project"}, "ground_state": {"method": "r²SCAN", "program": "dft", "energy_above_hull_meV_per_atom": 0, "magnetic_order": "none"}, "notes_on_the_results": {"notes": ["The free electrons' plasma energy is 1.73 eV (1.7 across c and 1.8 along c). The mean ε₁ first rises through zero at 0.39 eV, but with an ε₂ of 31 that is too damped to count as a plasmon. The lowest zero that is sharp, or has little loss, is the plasmon at 15.69 eV.", "Up to 8 eV, the mean ε₂ of the transitions between bands has local peaks of 22 at 1.7 eV and 11 at 5.5 eV. It is already over 1 at 0.3 eV, the lowest energy that is looked at, so no onset is given. A clear window, in which it stays under 1 just above the plasmon, is looked for only where the plasmon lies under 5 eV.", "Between 0.5 and 5 eV, a small sphere of it in water absorbs with its most prominent peak at 3.40 eV, where its cross-section for each volume is 35 μm² per μm³ and ε is −2.1 + 7.3i for the polarisation that absorbs most. By 5 eV that cross-section has risen further, to 46. The sphere's plasmon needs ε₁ near −3.5 and a small ε₂.", "From 2.86 eV to 3.52 eV, ε₁ is negative for one polarisation and positive for another, and that is the widest of several such stretches. But to count as hyperbolic it has to be larger in size than ε₂ in both, and no such range is 0.05 eV wide. Within that stretch it comes nearest at 3.39 eV, where ε is 2.5 + 8.4i across c and −2.3 + 7.5i along c."]}, "run_times": {"this_property": ["r²SCAN single point with independent-particle optics (16 atoms, 288 k-points, 143 empty bands): 58 min on 4 vCPUs (Intel Xeon)."]}}